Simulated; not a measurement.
{"formula": "Ti4V3Mn5", "space_group": "Amm2", "property": "magnetic moments under pressure", "method": {"name": "r²SCAN, from cells of slightly less and more volume with the shape and atoms relaxed, at 0 K", "program": "dft", "known_error": "In our tests of r²SCAN on three strongly magnetic metals, the net moment's fall with pressure was within 12% of the measured one in two of them, but three times too small in YFe₂, and in 29 crystals whose d ln m/d ln V was 1 or more, another meta-GGA found no magnetic order in half, and typically differed by a factor of two in the rest."}, "notes": ["r²SCAN can give V, Cr or Mn moments that are too large, or that the real metal lacks, and may then make it far too soft. In one test, on ten metals in which a third or more of the atoms were of those elements and had at least 1 μB, three bulk moduli were 24 to 43% below the measured ones, and the rest within 18%.", "The remaining notes are on the crystal's structure and ground state.", "r²SCAN can give a metal moments that are too large, or that the real one lacks, and can choose the wrong order."], "values": {"log_moment_slope_with_log_volume": 2.57, "hydrostatic_bulk_modulus_GPa": 109}, "structure": {"cell": {"a": 7.693, "b": 5.115, "c": 8.643}, "sites": [["Ti", "4c", 0.1922, 0, 0], ["Ti", "4c", 0.3173, 0, 0.3319], ["V", "2a", 0, 0, 0.494], ["V", "4c", 0.257, 0, 0.6683], ["Mn", "2b", 0.5, 0, 0.8374], ["Mn", "4d", 0, 0.2454, 0.2512], ["Mn", "4e", 0.5, 0.2425, 0.0796]], "relaxed_in": "r²SCAN", "starting_structure": "a calculated one from the Materials Project"}, "ground_state": {"method": "r²SCAN", "program": "dft", "energy_above_hull_meV_per_atom": 24, "magnetic_order": "ferrimagnetic"}, "notes_on_the_results": {"notes": ["With 2% less and more volume (steps of 0.02 in ln V), and the shape and atoms relaxed, in the same magnetic order, the pressure changes by +2.30 and −2.07 GPa, which is a bulk modulus of 109 GPa. Each 1% of volume changes a by 0.30%, b by 0.37% and c by 0.34%.", "The integral of the spin density's size, which is 1.75 μB per atom, changes by −5.22% when squeezed and by +5.06% when stretched, so d ln m/d ln V is 2.57. The net moment changes by −0.047 and +0.042 μB per formula unit."]}, "run_times": {"this_property": ["r²SCAN relaxation in a fixed cell, 8 runs (12 atoms, 600 k-points, spin-polarised): from 57 s (1 step) to 2.1 min (4 steps) on 16 vCPUs, summing to 12 min."]}}